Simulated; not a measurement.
{"subject": "A step of wet etching: the Si–N bond of Si(NH₂)₂(OH)–NHSiH₃, attacked in water by F⁻ with NH₄⁺, with 3 further water molecules", "context": "The cluster is a free molecule that stands for one site of silicon nitride, with no lattice to hold it. The etchant is met in ammonium fluoride. Clusters and etchants are crossed systematically, so this needn't be a workable etch, and one step's rate isn't a film's etch rate.", "cluster_smiles": "N[Si:1](N)(O)[NH:2][SiH3]", "etchant_smiles": "[F-:3].[NH4+]", "numbered_atoms": "1 is the centre, 2 leaves it, and 3 or an atom like it attacks. Protons on N, O, S and halogens are free to move, so the names are of the starting forms.", "total_charge": 0, "method": {"search": "A learned potential (OrbMol-v2), with a correction for the solvent that we fitted to DFT, searched at random for the complexes, intermediates and saddles, with protons passing directly or by way of the other molecules. It kept only paths on which the named etchant breaks the named bond, though a water may bind the centre too, and which leave the cluster's other bonds whole. So an attack by another of the molecules, on another bond or on a capping group may be faster. Most of that search ran on a quicker network that we taught to copy the potential, which then refined the lowest. All structures are closed shells, so no path by way of radicals, or of the solid's own electrons and holes, was searched.", "structures_and_vibrations": "B3LYP-D4 in PySCF, in a C-PCM continuum of water with SMD's radii (but at least 2 Å for metals), then converged the lowest candidates, followed each saddle downhill to both its ends by relaxations in short steps, and gave the vibrations, by differences of its forces. Its basis is def2-SVP on H to F, and def2-TZVP on heavier atoms without the main groups' f functions, with diffuse functions on N, chalcogens and halogens. Every structure, vibration and energy here is from DFT or beyond. ", "energies": "Final energies are single points by PySCF, in the def2-TZVPD basis with density fitting, in SMD's continuum of water at 25 °C, with SMD18's radii for Br and I and at least 2 Å for each metal. Elements past Kr have def2's scalar-relativistic core potentials, and there is no other relativity, no spin–orbit coupling and no counterpoise correction. The second continuum is C-PCM, with 1.2 times the van der Waals radii (1.32 Å for H, and at least 2.4 Å for metals) and no surface tensions. The values in a vacuum are on the same structures. There most ions with two or more negative charges don't bind their last electrons, which only the basis holds in. CCSD(T) is a composite estimate of its basis limit in a vacuum, with ωB97M-V's solvation energy added: Hartree–Fock in quadruple zeta, MP2's correlation extrapolated from triple and quadruple zeta (both by PySCF), and Psi4's DLPNO-CCSD(T) less its local MP2 in triple zeta, with its normal cut-offs, but for a tight one on pairs and looser ones on triples. The bases are jun-cc-pV(n+d)Z for H, B to F and Al to Cl, cc-pwCVnZ for the d block, and aug-cc-pwCVnZ less its highest diffuse shell for the heavier p block, with core potentials from Cu on. The d block's outer cores and the heavier p block's d shells are correlated, and other cores are frozen. On 14 small reactions of ours, the local approximation was 0.014 eV (0.6% of their mean size) from canonical CCSD(T) on average, and at most 0.04 eV (3%), and bound every complex a little too weakly.", "charges_and_bond_orders": "Charges, Wiberg's bond orders (both in intrinsic atomic orbitals) and frontier levels are ωB97M-V's in SMD. Atoms are numbered by their lines in that point's own structure, and angles are in degrees.", "free_energies": "A free energy adds to each method's energy the zero-point and thermal terms of a rigid rotor and harmonic oscillator, with Grimme's free-rotor entropy for soft modes, at 1 mol/L. Each state is the lowest arrangement that was found for it, with no symmetry number or entropy of conformers, so values are for one bond. Changes of conformer and of hydrogen bonds, the moves of protons away from an intermediate's centre or within the reactants' and products' complexes, and a metal's uptake of water are all taken to be fast.", "barriers_and_rates": "The barrier is the largest rise in free energy along the path, from the separate reactants, their complex, or any intermediate that is reached before that rise's top. B3LYP-D4, with estimated thermal terms, judges which minima off the path are so reached. But where such a minimum seemed deep enough to raise the barrier, and its way in lay within about 30 kJ/mol of that top, ωB97M-V at 25 °C settles it for all methods. Every method's barrier is along the path that is lowest by ωB97M-V, which needn't be its own lowest. Rates are Eyring's, with no tunnelling or recrossing. The continuum is that of pure water at 25 °C at every temperature, which is a rough stand-in for a hot or concentrated bath, and its own entropy is counted in the energy. Bringing molecules together costs a gas's entropy here, so a barrier from the separate reactants probably grows too fast with temperature, by roughly 15 kJ/mol in 100 K, and these rates give no reliable activation energy."}, "known_errors": "These calculations missed their check against measurements, in every method. On 31 measured rates of molecules in water, ωB97M-V's barriers are 13 kJ/mol (17%) off on average, which is over a hundredfold in rate. It orders 49 of 53 clearly different pairs of molecules' rates rightly, but its differences are about as far off as the measured ones are large. Against 19 etch rates of Si, Ge and their compounds, each taken as one site's barrier, it's 27 kJ/mol (30%) off, and orders only 16 of 21 clear pairs rightly, so it doesn't predict selectivities. Its 22 activation energies are 30 kJ/mol (51%) too low on average. No molecule tested an oxidation, fluoride's attack on Si, or any bond of Si or Ge but Si–O, and nothing tested HfO₂, ZrO₂, a low-k film or any III–V compound but AlN. For Si–N bonds, ωB97M-V's barriers are 38 kJ/mol (40%) too low on average against six etch rates of silicon nitride, and they wrongly make it faster than silica in dilute HF. In our own tests, three new searches in place of the one, with an earlier and less thorough way of following them up, moved 102 barriers by 4 kJ/mol (6%) on average, 13 of them by over 10, and by at most 26. Converging and vibrating the structures again in a triple-zeta basis on every atom moved 21 smaller cases' barriers by 1.2 kJ/mol (1.4%) on average, and by at most 4. The forces leave out the grid's response. Adding it, on a finer grid, moved 34 structures' free energies by 0.3 kJ/mol on average (0.4% of a typical barrier), and by at most 3.", "separate_reactants": {"about": "The zero of every level is the cluster alone at 1 mol/L, and the etchant together with its waters at 1 mol/L, each in the continuum. That leaves out the coming together of F⁻ and NH₄⁺ from a dilute bath, whose free energy is −6 kJ/mol by ωB97M-V at 1 mol/L, from three waters round each. The etchant's waters are arranged as in a further search, for forms with fewer hydrogen bonds, whose softer vibrations lower the free energy. ", "cluster": {"centre": "Si2", "centre's_charge": 1.8, "centre's_neighbours": [{"atoms": "Si2–N5", "group": "NH(Si), which leaves", "length_ang": 1.723, "bond_order": 0.75, "charge": -1.21, "hydrogen_bonds_accepted": 0}, {"atoms": "Si2–N1", "group": "NH₂", "length_ang": 1.705, "bond_order": 0.84, "charge": -1.05, "hydrogen_bonds_accepted": 0, "angle_from_the_leaving_atom": 107}, {"atoms": "Si2–N3", "group": "NH₂", "length_ang": 1.713, "bond_order": 0.81, "charge": -1.06, "hydrogen_bonds_accepted": 0, "angle_from_the_leaving_atom": 121}, {"atoms": "Si2–O4", "group": "OH", "length_ang": 1.667, "bond_order": 0.7, "charge": -0.92, "hydrogen_bonds_accepted": 0, "angle_from_the_leaving_atom": 100}], "highest_filled_eV": -9.376, "lowest_empty_eV": 0.776}, "etchant_with_its_waters": {"molecules": "F⁻ + NH₄⁺ + 3 H₂O", "highest_filled_eV": -11.274, "imaginary_modes_counted_as_real_per_cm": ["50i", "33i", "23i", "15i"]}}, "mechanism": "associative: the centre takes a new group, and the bond breaks afterwards", "lowest_path_found": [{"point": "the reactants' complex", "molecules": "Si₂H₉N₃O + F⁻ + NH₄⁺ + 3 H₂O", "free_energy_at_25_C_kJ_per_mol": {"ωB97M-V": 24.7, "PBE0-D3(BJ)": 13.9, "r²SCAN-D4": 15.1, "LC-ωPBE-D3(BJ)": 25.9, "ωB97M-V in C-PCM": 20.2}, "energy_without_thermal_terms_by_ωB97M-V_kJ_per_mol": -52.1, "centre": "Si2", "centre's_charge": 1.8, "centre's_neighbours": [{"atoms": "Si2–N5", "group": "NH(Si), which leaves", "length_ang": 1.72, "bond_order": 0.77, "charge": -1.2, "hydrogen_bonds_accepted": 0}, {"atoms": "Si2–N1", "group": "NH₂", "length_ang": 1.729, "bond_order": 0.77, "charge": -1.03, "hydrogen_bonds_accepted": 1, "angle_from_the_leaving_atom": 112}, {"atoms": "Si2–N3", "group": "NH₂", "length_ang": 1.735, "bond_order": 0.76, "charge": -1.03, "hydrogen_bonds_accepted": 1, "angle_from_the_leaving_atom": 118}, {"atoms": "Si2–O4", "group": "OH", "length_ang": 1.64, "bond_order": 0.77, "charge": -0.94, "hydrogen_bonds_accepted": 0, "angle_from_the_leaving_atom": 102}], "imaginary_modes_counted_as_real_per_cm": ["15i"]}, {"point": "saddle 1", "what": "Between the two ends of its descents, Si2–F7 forms.", "unstable_mode_per_cm": "98i", "that_mode_mostly_changes": ["Si2–F7"], "free_energy_at_25_C_kJ_per_mol": {"ωB97M-V": 55.4, "PBE0-D3(BJ)": 53.9, "r²SCAN-D4": 48.7, "LC-ωPBE-D3(BJ)": 59.6, "ωB97M-V in C-PCM": 58.3}, "energy_without_thermal_terms_by_ωB97M-V_kJ_per_mol": -32.2, "centre": "Si2", "centre's_charge": 1.79, "centre's_neighbours": [{"atoms": "Si2–N5", "group": "NH(Si), which leaves", "length_ang": 1.72, "bond_order": 0.77, "charge": -1.19, "hydrogen_bonds_accepted": 0}, {"atoms": "Si2–N1", "group": "NH₂", "length_ang": 1.745, "bond_order": 0.73, "charge": -1.0, "hydrogen_bonds_accepted": 1, "angle_from_the_leaving_atom": 117}, {"atoms": "Si2–N3", "group": "NH₂", "length_ang": 1.744, "bond_order": 0.74, "charge": -1.01, "hydrogen_bonds_accepted": 1, "angle_from_the_leaving_atom": 118}, {"atoms": "Si2–O4", "group": "OH", "length_ang": 1.683, "bond_order": 0.69, "charge": -0.93, "hydrogen_bonds_accepted": 0, "angle_from_the_leaving_atom": 99}, {"atoms": "Si2–F7", "group": "F", "length_ang": 2.422, "bond_order": 0.13, "charge": -0.67, "hydrogen_bonds_accepted": 2, "angle_from_the_leaving_atom": 78}]}, {"point": "intermediate 1", "what": "an adduct", "molecules": "Si₂H₉N₃OF⁻ + NH₄⁺ + 3 H₂O", "free_energy_at_25_C_kJ_per_mol": {"ωB97M-V": 40.9, "PBE0-D3(BJ)": 36.7, "r²SCAN-D4": 32.5, "LC-ωPBE-D3(BJ)": 47.1, "ωB97M-V in C-PCM": 34.7}, "energy_without_thermal_terms_by_ωB97M-V_kJ_per_mol": -50.9, "centre": "Si2", "centre's_charge": 1.78, "centre's_neighbours": [{"atoms": "Si2–N5", "group": "NH(Si), which leaves", "length_ang": 1.749, "bond_order": 0.74, "charge": -1.18, "hydrogen_bonds_accepted": 0}, {"atoms": "Si2–N1", "group": "NH₂", "length_ang": 1.769, "bond_order": 0.71, "charge": -1.0, "hydrogen_bonds_accepted": 1, "angle_from_the_leaving_atom": 120}, {"atoms": "Si2–N3", "group": "NH₂", "length_ang": 1.769, "bond_order": 0.71, "charge": -0.99, "hydrogen_bonds_accepted": 1, "angle_from_the_leaving_atom": 121}, {"atoms": "Si2–O4", "group": "OH", "length_ang": 1.777, "bond_order": 0.55, "charge": -0.91, "hydrogen_bonds_accepted": 1, "angle_from_the_leaving_atom": 95}, {"atoms": "Si2–F7", "group": "F", "length_ang": 1.811, "bond_order": 0.39, "charge": -0.63, "hydrogen_bonds_accepted": 1, "angle_from_the_leaving_atom": 87}]}, {"point": "saddle 2", "what": "Between the two ends of its descents, H23 moves from N8 to N1.", "unstable_mode_per_cm": "1074i", "that_mode_mostly_changes": ["N1–H23", "N8–H23"], "free_energy_at_25_C_kJ_per_mol": {"ωB97M-V": 38.2, "PBE0-D3(BJ)": 29.2, "r²SCAN-D4": 23.5, "LC-ωPBE-D3(BJ)": 38.7, "ωB97M-V in C-PCM": 34.3}, "energy_without_thermal_terms_by_ωB97M-V_kJ_per_mol": -40.4, "note": "By ωB97M-V, with the thermal terms, it lies under a neighbouring minimum, and so is no barrier from that side.", "centre": "Si2", "centre's_charge": 1.79, "centre's_neighbours": [{"atoms": "Si2–N5", "group": "NH(Si), which leaves", "length_ang": 1.741, "bond_order": 0.75, "charge": -1.18, "hydrogen_bonds_accepted": 0}, {"atoms": "Si2–N1", "group": "NH₂", "length_ang": 1.808, "bond_order": 0.61, "charge": -0.9, "hydrogen_bonds_accepted": 1, "angle_from_the_leaving_atom": 117}, {"atoms": "Si2–N3", "group": "NH₂", "length_ang": 1.753, "bond_order": 0.75, "charge": -1.0, "hydrogen_bonds_accepted": 1, "angle_from_the_leaving_atom": 125}, {"atoms": "Si2–O4", "group": "OH", "length_ang": 1.79, "bond_order": 0.53, "charge": -0.87, "hydrogen_bonds_accepted": 2, "angle_from_the_leaving_atom": 94}, {"atoms": "Si2–F7", "group": "F", "length_ang": 1.759, "bond_order": 0.44, "charge": -0.66, "hydrogen_bonds_accepted": 0, "angle_from_the_leaving_atom": 88}], "other_changing_bonds": [{"atoms": "N1–H23", "length_ang": 1.323, "bond_order": 0.41}, {"atoms": "N8–H23", "length_ang": 1.282, "bond_order": 0.46}]}, {"point": "intermediate 2", "what": "an adduct", "molecules": "Si₂H₁₀N₃OF + NH₃ + 3 H₂O", "free_energy_at_25_C_kJ_per_mol": {"ωB97M-V": -4.3, "PBE0-D3(BJ)": -5.2, "r²SCAN-D4": -10.3, "LC-ωPBE-D3(BJ)": 0.7, "ωB97M-V in C-PCM": -7.5}, "energy_without_thermal_terms_by_ωB97M-V_kJ_per_mol": -86.5, "centre": "Si2", "centre's_charge": 1.8, "centre's_neighbours": [{"atoms": "Si2–N5", "group": "NH(Si), which leaves", "length_ang": 1.735, "bond_order": 0.75, "charge": -1.19, "hydrogen_bonds_accepted": 0}, {"atoms": "Si2–N1", "group": "NH₂", "length_ang": 1.752, "bond_order": 0.74, "charge": -1.01, "hydrogen_bonds_accepted": 1, "angle_from_the_leaving_atom": 123}, {"atoms": "Si2–N3", "group": "NH₃", "length_ang": 2.011, "bond_order": 0.41, "charge": -0.77, "hydrogen_bonds_accepted": 0, "angle_from_the_leaving_atom": 90}, {"atoms": "Si2–O4", "group": "OH", "length_ang": 1.675, "bond_order": 0.69, "charge": -0.88, "hydrogen_bonds_accepted": 2, "angle_from_the_leaving_atom": 119}, {"atoms": "Si2–F7", "group": "F", "length_ang": 1.717, "bond_order": 0.48, "charge": -0.64, "hydrogen_bonds_accepted": 0, "angle_from_the_leaving_atom": 91}]}, {"point": "saddle 3", "what": "Between the two ends of its descents, H16 moves from O4 to N8.", "unstable_mode_per_cm": "542i", "that_mode_mostly_changes": ["O4–H16", "N8–H16"], "free_energy_at_25_C_kJ_per_mol": {"ωB97M-V": 11.4, "PBE0-D3(BJ)": 5.9, "r²SCAN-D4": -4.2, "LC-ωPBE-D3(BJ)": 13.9, "ωB97M-V in C-PCM": 9.6}, "energy_without_thermal_terms_by_ωB97M-V_kJ_per_mol": -65.0, "note": "By ωB97M-V, with the thermal terms, it lies under a neighbouring minimum, and so is no barrier from that side.", "centre": "Si2", "centre's_charge": 1.78, "centre's_neighbours": [{"atoms": "Si2–N5", "group": "NH(Si), which leaves", "length_ang": 1.742, "bond_order": 0.74, "charge": -1.18, "hydrogen_bonds_accepted": 0}, {"atoms": "Si2–N1", "group": "NH₂", "length_ang": 1.762, "bond_order": 0.72, "charge": -1.01, "hydrogen_bonds_accepted": 1, "angle_from_the_leaving_atom": 123}, {"atoms": "Si2–N3", "group": "NH₃", "length_ang": 2.053, "bond_order": 0.38, "charge": -0.77, "hydrogen_bonds_accepted": 0, "angle_from_the_leaving_atom": 88}, {"atoms": "Si2–O4", "group": "O", "length_ang": 1.639, "bond_order": 0.79, "charge": -0.99, "hydrogen_bonds_accepted": 3, "angle_from_the_leaving_atom": 120}, {"atoms": "Si2–F7", "group": "F", "length_ang": 1.737, "bond_order": 0.46, "charge": -0.65, "hydrogen_bonds_accepted": 0, "angle_from_the_leaving_atom": 90}], "other_changing_bonds": [{"atoms": "O4–H16", "length_ang": 1.301, "bond_order": 0.34}, {"atoms": "N8–H16", "length_ang": 1.209, "bond_order": 0.52}]}, {"point": "intermediate 3", "what": "an adduct", "molecules": "Si₂H₉N₃OF⁻ + NH₄⁺ + 3 H₂O", "free_energy_at_25_C_kJ_per_mol": {"ωB97M-V": 19.4, "PBE0-D3(BJ)": 14.7, "r²SCAN-D4": 5.0, "LC-ωPBE-D3(BJ)": 22.6, "ωB97M-V in C-PCM": 18.4}, "energy_without_thermal_terms_by_ωB97M-V_kJ_per_mol": -65.3, "centre": "Si2", "centre's_charge": 1.77, "centre's_neighbours": [{"atoms": "Si2–N5", "group": "NH(Si), which leaves", "length_ang": 1.745, "bond_order": 0.74, "charge": -1.18, "hydrogen_bonds_accepted": 0}, {"atoms": "Si2–N1", "group": "NH₂", "length_ang": 1.767, "bond_order": 0.71, "charge": -1.0, "hydrogen_bonds_accepted": 1, "angle_from_the_leaving_atom": 122}, {"atoms": "Si2–N3", "group": "NH₃", "length_ang": 2.066, "bond_order": 0.37, "charge": -0.77, "hydrogen_bonds_accepted": 0, "angle_from_the_leaving_atom": 88}, {"atoms": "Si2–O4", "group": "O", "length_ang": 1.629, "bond_order": 0.82, "charge": -1.03, "hydrogen_bonds_accepted": 3, "angle_from_the_leaving_atom": 121}, {"atoms": "Si2–F7", "group": "F", "length_ang": 1.743, "bond_order": 0.46, "charge": -0.65, "hydrogen_bonds_accepted": 0, "angle_from_the_leaving_atom": 90}]}, {"point": "saddle 4", "what": "Between the two ends of its descents, H17 moves from N8 to N5.", "unstable_mode_per_cm": "964i", "that_mode_mostly_changes": ["N8–H17", "N5–H17"], "free_energy_at_25_C_kJ_per_mol": {"ωB97M-V": 51.6, "PBE0-D3(BJ)": 42.3, "r²SCAN-D4": 32.8, "LC-ωPBE-D3(BJ)": 49.8, "ωB97M-V in C-PCM": 53.8}, "energy_without_thermal_terms_by_ωB97M-V_kJ_per_mol": -18.0, "centre": "Si2", "centre's_charge": 1.78, "centre's_neighbours": [{"atoms": "Si2–N5", "group": "NH₂(Si), which leaves", "length_ang": 1.841, "bond_order": 0.55, "charge": -1.04, "hydrogen_bonds_accepted": 0}, {"atoms": "Si2–N1", "group": "NH₃", "length_ang": 2.084, "bond_order": 0.36, "charge": -0.77, "hydrogen_bonds_accepted": 0, "angle_from_the_leaving_atom": 87}, {"atoms": "Si2–N3", "group": "NH₂", "length_ang": 1.717, "bond_order": 0.82, "charge": -1.03, "hydrogen_bonds_accepted": 0, "angle_from_the_leaving_atom": 117}, {"atoms": "Si2–O4", "group": "O", "length_ang": 1.61, "bond_order": 0.89, "charge": -1.03, "hydrogen_bonds_accepted": 3, "angle_from_the_leaving_atom": 113}, {"atoms": "Si2–F7", "group": "F", "length_ang": 1.717, "bond_order": 0.48, "charge": -0.66, "hydrogen_bonds_accepted": 0, "angle_from_the_leaving_atom": 89}], "other_changing_bonds": [{"atoms": "N5–H17", "length_ang": 1.245, "bond_order": 0.48}, {"atoms": "N8–H17", "length_ang": 1.372, "bond_order": 0.37}]}, {"point": "intermediate 4", "what": "an adduct", "molecules": "Si₂H₁₀N₃OF + NH₃ + 3 H₂O", "free_energy_at_25_C_kJ_per_mol": {"ωB97M-V": 28.6, "PBE0-D3(BJ)": 28.1, "r²SCAN-D4": 20.9, "LC-ωPBE-D3(BJ)": 30.9, "ωB97M-V in C-PCM": 30.2}, "energy_without_thermal_terms_by_ωB97M-V_kJ_per_mol": -45.2, "centre": "Si2", "centre's_charge": 1.79, "centre's_neighbours": [{"atoms": "Si2–N5", "group": "NH₂(Si), which leaves", "length_ang": 1.978, "bond_order": 0.43, "charge": -0.95, "hydrogen_bonds_accepted": 0}, {"atoms": "Si2–N1", "group": "NH₃", "length_ang": 1.994, "bond_order": 0.42, "charge": -0.76, "hydrogen_bonds_accepted": 0, "angle_from_the_leaving_atom": 171}, {"atoms": "Si2–N3", "group": "NH₂", "length_ang": 1.713, "bond_order": 0.83, "charge": -1.04, "hydrogen_bonds_accepted": 0, "angle_from_the_leaving_atom": 91}, {"atoms": "Si2–O4", "group": "O", "length_ang": 1.604, "bond_order": 0.88, "charge": -1.04, "hydrogen_bonds_accepted": 3, "angle_from_the_leaving_atom": 95}, {"atoms": "Si2–F7", "group": "F", "length_ang": 1.664, "bond_order": 0.54, "charge": -0.61, "hydrogen_bonds_accepted": 0, "angle_from_the_leaving_atom": 86}]}, {"point": "saddle 5", "what": "Between the two ends of its descents, Si2–N5 breaks.", "unstable_mode_per_cm": "161i", "that_mode_mostly_changes": ["Si2–N5"], "free_energy_at_25_C_kJ_per_mol": {"ωB97M-V": 36.1, "PBE0-D3(BJ)": 36.7, "r²SCAN-D4": 29.6, "LC-ωPBE-D3(BJ)": 44.5, "ωB97M-V in C-PCM": 35.4}, "energy_without_thermal_terms_by_ωB97M-V_kJ_per_mol": -35.3, "centre": "Si2", "centre's_charge": 1.82, "centre's_neighbours": [{"atoms": "Si2–N5", "group": "NH₂(Si), which leaves", "length_ang": 2.459, "bond_order": 0.2, "charge": -0.97, "hydrogen_bonds_accepted": 0}, {"atoms": "Si2–N1", "group": "NH₃", "length_ang": 1.882, "bond_order": 0.51, "charge": -0.79, "hydrogen_bonds_accepted": 0, "angle_from_the_leaving_atom": 171}, {"atoms": "Si2–N3", "group": "NH₂", "length_ang": 1.701, "bond_order": 0.85, "charge": -1.04, "hydrogen_bonds_accepted": 0, "angle_from_the_leaving_atom": 83}, {"atoms": "Si2–O4", "group": "O", "length_ang": 1.585, "bond_order": 0.94, "charge": -1.04, "hydrogen_bonds_accepted": 3, "angle_from_the_leaving_atom": 87}, {"atoms": "Si2–F7", "group": "F", "length_ang": 1.639, "bond_order": 0.57, "charge": -0.59, "hydrogen_bonds_accepted": 0, "angle_from_the_leaving_atom": 81}]}, {"point": "the products' complex", "molecules": "SiH₇N₂O₂F + SiH₅N + NH₃ + 2 H₂O", "free_energy_at_25_C_kJ_per_mol": {"ωB97M-V": -22.9, "PBE0-D3(BJ)": -22.0, "r²SCAN-D4": -28.5, "LC-ωPBE-D3(BJ)": -16.1, "ωB97M-V in C-PCM": -26.2}, "energy_without_thermal_terms_by_ωB97M-V_kJ_per_mol": -106.2, "centre": "Si2", "centre's_charge": 1.85, "centre's_neighbours": [{"atoms": "Si2–N5", "group": "NH₂(Si), which leaves", "length_ang": 4.192, "bond_order": 0, "charge": -1.02, "hydrogen_bonds_accepted": 1}, {"atoms": "Si2–N1", "group": "NH₃", "length_ang": 1.975, "bond_order": 0.42, "charge": -0.78, "hydrogen_bonds_accepted": 0}, {"atoms": "Si2–N3", "group": "NH₂", "length_ang": 1.752, "bond_order": 0.72, "charge": -1.02, "hydrogen_bonds_accepted": 1}, {"atoms": "Si2–O4", "group": "OH", "length_ang": 1.656, "bond_order": 0.74, "charge": -0.96, "hydrogen_bonds_accepted": 0}, {"atoms": "Si2–F7", "group": "F", "length_ang": 1.721, "bond_order": 0.49, "charge": -0.66, "hydrogen_bonds_accepted": 0}, {"atoms": "Si2–O11", "group": "OH", "length_ang": 1.685, "bond_order": 0.69, "charge": -0.93, "hydrogen_bonds_accepted": 0}]}], "another_path": {"mechanism": "associative: the centre takes a new group, and the bond breaks afterwards", "points": ["the reactants' complex", {"point": "saddle 6", "what": "Between the two ends of its descents, Si2–F7 forms.", "unstable_mode_per_cm": "34i", "that_mode_mostly_changes": ["Si2–F7"], "free_energy_at_25_C_kJ_per_mol": {"ωB97M-V": 62.1, "PBE0-D3(BJ)": 57.3, "r²SCAN-D4": 56.4, "LC-ωPBE-D3(BJ)": 64.4, "ωB97M-V in C-PCM": 63.8}, "energy_without_thermal_terms_by_ωB97M-V_kJ_per_mol": -10.3, "centre": "Si2", "centre's_charge": 1.84, "centre's_neighbours": [{"atoms": "Si2–N5", "group": "NH(Si), which leaves", "length_ang": 1.699, "bond_order": 0.8, "charge": -1.2, "hydrogen_bonds_accepted": 0}, {"atoms": "Si2–N1", "group": "NH₂", "length_ang": 1.709, "bond_order": 0.82, "charge": -1.02, "hydrogen_bonds_accepted": 1, "angle_from_the_leaving_atom": 120}, {"atoms": "Si2–N3", "group": "NH₃", "length_ang": 1.814, "bond_order": 0.57, "charge": -0.81, "hydrogen_bonds_accepted": 0, "angle_from_the_leaving_atom": 110}, {"atoms": "Si2–O4", "group": "OH", "length_ang": 1.648, "bond_order": 0.75, "charge": -0.91, "hydrogen_bonds_accepted": 0, "angle_from_the_leaving_atom": 108}, {"atoms": "Si2–F7", "group": "F", "length_ang": 2.699, "bond_order": 0.07, "charge": -0.71, "hydrogen_bonds_accepted": 2, "angle_from_the_leaving_atom": 76}]}, "intermediate 2", "saddle 3", "intermediate 3", "saddle 4", "intermediate 4", "saddle 5", "the products' complex"]}, "net_reaction": {"about": "That bond's reaction with the neutral reagent, between separate molecules in the continuum with no explicit water, each at 1 mol/L but for water, which is pure. Against eight measured equilibria, ωB97M-V's net reactions are 28 kJ/mol (109%) too favourable for the four in which HF replaces a borate's OH, and 6 (47%) off on average for the rest. Against the NBS tables (Wagman et al., J. Phys. Chem. Ref. Data 11, Suppl. 2, 1982), ωB97M-V in SMD hydrates a lone HF 14 kJ/mol (43%) too weakly, and a water 4 kJ/mol (16%) too strongly, which by itself makes the side with HF too high.", "smiles": "F + N[Si](N)(O)N[SiH3] >> N[SiH3] + N[Si](N)(O)F", "free_energy_at_25_C_kJ_per_mol": {"ωB97M-V": -82.7, "PBE0-D3(BJ)": -78.6, "r²SCAN-D4": -87.0, "LC-ωPBE-D3(BJ)": -78.6, "CCSD(T)": -80.7, "ωB97M-V in C-PCM": -83.0}, "energy_without_thermal_terms_by_ωB97M-V_kJ_per_mol": -74.8}, "other_saddles_or_held_points": {"about": "These are the structures' own B3LYP-D4 energies, with no thermal terms, above the reactants' complex. None is on the paths above.", "list": [{"between": ["the products' complex", "an adduct"], "is_a_saddle": true, "energy_kJ_per_mol": 40.4, "changing_bonds_ang": ["Si–N 2.42"]}, {"between": ["intermediate 1", "an adduct"], "is_a_saddle": true, "energy_kJ_per_mol": 45.7, "changing_bonds_ang": ["N–H 1.34", "N–H 1.28"]}, {"between": ["intermediate 4", "an adduct"], "is_a_saddle": true, "energy_kJ_per_mol": 53.1, "changing_bonds_ang": ["O–H 1.19", "O–H 1.24"]}, {"between": ["intermediate 2", "an adduct"], "is_a_saddle": true, "energy_kJ_per_mol": 55.7, "changing_bonds_ang": ["N–H 1.16", "O–H 1.39"]}, {"between": ["intermediate 4", "intermediate 2"], "is_a_saddle": true, "energy_kJ_per_mol": 56.8, "changing_bonds_ang": ["N–H 1.29", "N–H 1.31"]}, {"between": ["the reactants' complex", "intermediate 3"], "is_a_saddle": true, "energy_kJ_per_mol": 59.8, "changing_bonds_ang": ["Si–F 2.54"]}]}, "starts_in_the_search": 10269, "series": ["Si–NHSiH₃, with NH₂ or OH on the centre, in which what changes is the number of OH groups on the centre", "Si(NH₂)₂(OH)–NHSiH₃ with each etchant"], "structures_ang": {"the separate cluster": ["N -0.468 0.579 2.081", "Si -0.015 0.574 0.437", "N 1.290 1.677 0.331", "O -1.118 1.071 -0.710", "N 0.180 -1.072 -0.034", "Si -0.251 -1.839 -1.521", "H -0.494 1.441 2.620", "H -1.112 -0.114 2.453", "H 1.650 1.953 -0.581", "H 2.042 1.643 1.017", "H -1.260 2.024 -0.802", "H 0.674 -1.667 0.631", "H -1.722 -1.955 -1.709", "H 0.326 -3.207 -1.509", "H 0.279 -1.109 -2.703"], "the reactants' complex": ["N -1.478 -0.584 -1.323", "Si 0.103 0.091 -1.511", "N -0.111 1.759 -1.083", "O 1.221 -0.562 -0.504", "N 0.779 -0.259 -3.052", "Si 2.313 -0.967 -3.428", "F 0.732 -0.601 2.041", "N -0.615 1.716 1.807", "O -1.658 -1.610 1.357", "O -3.171 0.464 2.310", "O 2.567 -1.193 3.813", "H -2.266 0.060 -1.250", "H -1.735 -1.362 -1.929", "H 0.729 2.339 -1.127", "H -0.867 2.259 -1.552", "H 1.060 -0.573 0.480", "H 0.215 0.002 -3.861", "H 3.448 -0.202 -2.849", "H 2.452 -0.975 -4.906", "H 2.434 -2.366 -2.938", "H -0.500 1.877 0.776", "H -0.332 2.546 2.336", "H -0.020 0.888 2.055", "H -1.605 1.474 2.013", "H -1.618 -1.330 0.408", "H -0.776 -1.335 1.706", "H -2.715 -0.350 1.970", "H -3.879 0.641 1.672", "H 3.407 -0.885 3.444", "H 1.888 -0.962 3.126"], "saddle 1": ["N 0.787 0.672 -1.120", "Si 1.359 -0.064 0.355", "N 1.466 -1.803 0.287", "O 2.971 0.416 0.391", "N 0.827 0.646 1.830", "Si -0.570 0.369 2.800", "F -0.982 -0.684 0.401", "N -2.625 1.206 -0.357", "O -0.491 3.074 -0.616", "O 1.338 -2.691 -2.340", "O -1.426 -2.178 -1.768", "H 1.520 0.836 -1.811", "H 0.014 0.195 -1.583", "H 2.275 -2.185 0.780", "H 0.630 -2.296 0.599", "H 3.507 0.201 -0.385", "H 1.537 1.228 2.275", "H -1.819 1.027 2.343", "H -0.250 1.007 4.113", "H -0.856 -1.057 3.090", "H -3.363 1.388 0.329", "H -2.002 2.040 -0.440", "H -3.055 1.006 -1.266", "H -2.018 0.389 -0.042", "H 0.059 2.248 -0.772", "H -0.212 3.399 0.254", "H 1.695 -1.998 -2.916", "H 1.481 -2.349 -1.409", "H -0.520 -2.389 -2.076", "H -1.277 -1.651 -0.946"], "intermediate 1": ["N 1.406 -0.376 -0.604", "Si 0.153 0.866 -0.466", "N -1.301 0.471 0.462", "O -0.653 0.347 -1.962", "N 0.462 2.495 -1.020", "Si 1.269 3.754 -0.173", "F 0.915 1.351 1.104", "N 0.137 -2.861 -0.139", "O -1.716 -2.111 -2.183", "O 1.106 -0.486 3.115", "O -1.202 -1.740 2.085", "H 2.245 -0.226 -0.046", "H 1.687 -0.604 -1.558", "H -2.153 0.417 -0.095", "H -1.471 1.109 1.239", "H -0.109 0.444 -2.756", "H 0.107 2.736 -1.943", "H 2.674 3.433 0.198", "H 0.583 4.202 1.071", "H 1.320 4.934 -1.083", "H 0.713 -3.705 -0.186", "H -0.571 -2.846 -0.901", "H -0.358 -2.797 0.769", "H 0.723 -1.975 -0.249", "H -2.642 -2.061 -1.904", "H -1.367 -1.179 -2.102", "H 1.095 0.203 2.417", "H 0.302 -1.010 2.914", "H -2.058 -1.842 2.527", "H -1.296 -0.942 1.470"], "saddle 2": ["N 0.369 0.858 -0.903", "Si -0.714 0.228 0.401", "N -1.118 1.306 1.722", "O 0.750 -0.387 1.227", "N -1.379 -1.364 0.160", "Si -2.810 -1.769 -0.706", "F -2.069 0.878 -0.514", "N 0.868 -1.112 -2.528", "O 2.136 -2.337 -0.098", "O 0.520 3.566 1.484", "O 2.586 1.620 1.773", "H 1.292 1.152 -0.575", "H -0.038 1.635 -1.425", "H -0.793 1.054 2.654", "H -2.082 1.631 1.773", "H 0.565 -0.824 2.071", "H -0.843 -2.147 0.526", "H -4.051 -1.181 -0.136", "H -2.771 -1.400 -2.148", "H -2.956 -3.251 -0.641", "H 0.020 -1.559 -2.886", "H 1.373 -1.783 -1.931", "H 0.602 -0.111 -1.772", "H 1.462 -0.863 -3.323", "H 3.080 -2.155 0.022", "H 1.671 -1.610 0.391", "H 0.478 3.881 0.569", "H 1.988 2.392 1.683", "H 1.983 0.857 1.613", "H -0.120 2.796 1.519"], "intermediate 2": ["N 1.701 0.182 1.332", "Si 0.076 0.406 0.718", "N -0.395 -1.377 1.520", "O -0.299 -0.302 -0.753", "N -1.200 1.148 1.631", "Si -1.630 2.819 1.608", "F 0.498 1.911 0.007", "N -0.048 1.062 -3.058", "O 1.024 -2.649 -1.436", "O -2.761 -1.481 -1.025", "O 3.298 -1.420 -0.335", "H 2.736 -0.839 0.256", "H 1.820 -0.354 2.192", "H 0.210 -2.118 1.155", "H -0.319 -1.406 2.541", "H -0.188 0.263 -1.594", "H -1.770 0.569 2.245", "H -2.068 3.302 0.271", "H -2.774 2.987 2.544", "H -0.539 3.719 2.065", "H 0.911 1.386 -3.211", "H -0.299 0.493 -3.869", "H 2.251 1.037 1.408", "H -1.354 -1.652 1.286", "H 0.467 -1.864 -1.235", "H 1.902 -2.367 -1.096", "H -1.869 -1.063 -0.948", "H -0.644 1.893 -3.084", "H 3.851 -1.932 0.275", "H -2.589 -2.354 -1.406"], "saddle 3": ["N 1.598 0.237 1.137", "Si -0.102 0.383 0.694", "N -0.411 -1.435 1.598", "O -0.549 -0.299 -0.727", "N -1.301 1.061 1.761", "Si -1.768 2.718 1.832", "F 0.203 1.957 0.027", "N 0.633 0.606 -2.744", "O 0.817 -2.564 -1.380", "O -2.934 -1.446 -0.893", "O 2.936 -0.657 -1.153", "H 2.499 -0.343 -0.306", "H 1.858 -0.400 1.889", "H 0.201 -2.150 1.194", "H -0.258 -1.447 2.611", "H 0.008 0.210 -1.787", "H -1.792 0.450 2.409", "H -2.344 3.241 0.565", "H -2.826 2.827 2.875", "H -0.667 3.638 2.225", "H 1.621 0.392 -2.564", "H 0.351 0.139 -3.610", "H 2.073 1.125 1.290", "H -1.368 -1.759 1.436", "H 0.226 -1.808 -1.127", "H 1.694 -2.131 -1.382", "H -2.030 -1.016 -0.839", "H 0.532 1.615 -2.872", "H 3.863 -0.811 -0.920", "H -2.763 -2.334 -1.238"], "intermediate 3": ["N 1.567 0.225 1.097", "Si -0.141 0.365 0.666", "N -0.432 -1.453 1.603", "O -0.606 -0.319 -0.737", "N -1.314 1.052 1.759", "Si -1.763 2.712 1.845", "F 0.163 1.947 0.000", "N 0.751 0.596 -2.736", "O 0.753 -2.551 -1.375", "O -2.967 -1.464 -0.847", "O 2.902 -0.629 -1.188", "H 2.473 -0.326 -0.329", "H 1.829 -0.410 1.850", "H 0.167 -2.170 1.186", "H -0.255 -1.460 2.612", "H 0.085 0.251 -1.911", "H -1.799 0.443 2.413", "H -2.362 3.247 0.592", "H -2.798 2.830 2.910", "H -0.647 3.623 2.217", "H 1.709 0.322 -2.465", "H 0.507 0.150 -3.625", "H 2.030 1.118 1.260", "H -1.395 -1.773 1.464", "H 0.183 -1.772 -1.122", "H 1.643 -2.153 -1.392", "H -2.058 -1.028 -0.806", "H 0.702 1.612 -2.847", "H 3.857 -0.597 -1.032", "H -2.785 -2.391 -1.060"], "saddle 4": ["N -1.500 0.437 1.541", "Si -0.508 -0.762 0.156", "N -1.762 -1.902 0.433", "O 0.862 -0.522 0.966", "N -0.838 0.559 -1.083", "Si -2.189 0.325 -2.215", "F 0.130 -1.737 -1.106", "N 1.451 0.819 -2.322", "O 3.104 -0.847 -0.348", "O 0.953 -0.870 3.572", "O 1.536 2.037 1.225", "H -1.022 1.334 1.661", "H -1.481 -0.014 2.460", "H -2.448 -1.853 1.179", "H -1.750 -2.809 -0.022", "H -2.482 0.644 1.331", "H 0.231 0.683 -1.711", "H -3.479 0.373 -1.491", "H -2.019 -0.975 -2.893", "H -2.137 1.427 -3.205", "H -0.936 1.479 -0.638", "H 1.454 0.418 -3.263", "H 2.154 0.319 -1.759", "H 1.739 1.797 -2.400", "H 3.752 -0.321 0.141", "H 2.244 -0.755 0.176", "H 0.915 -0.767 2.570", "H 1.170 -1.802 3.718", "H 1.285 1.069 1.154", "H 1.571 2.214 2.175"], "intermediate 4": ["N 2.056 1.543 0.785", "Si 0.457 0.628 0.023", "N -0.148 2.148 -0.487", "O 0.144 -0.127 1.403", "N -0.961 -0.301 -0.998", "Si -0.717 -2.047 -1.314", "F 1.539 -0.136 -0.985", "N -1.205 0.881 -3.630", "O 1.787 -2.045 2.206", "O 0.332 1.139 3.714", "O -2.049 -1.504 1.834", "H 2.706 0.851 1.167", "H 1.809 2.161 1.565", "H -1.045 2.263 -0.948", "H 0.206 3.032 -0.134", "H 2.584 2.104 0.110", "H -1.086 0.168 -1.939", "H -2.044 -2.694 -1.421", "H 0.069 -2.671 -0.233", "H -0.002 -2.150 -2.603", "H -1.841 -0.157 -0.492", "H -1.655 0.269 -4.315", "H -0.271 1.087 -3.993", "H -1.723 1.763 -3.643", "H 1.562 -2.814 1.664", "H 1.170 -1.325 1.882", "H 1.007 0.660 4.214", "H 0.273 0.655 2.836", "H -1.200 -0.985 1.676", "H -1.754 -2.398 2.058"], "saddle 5": ["N 2.286 -0.647 0.124", "Si 0.444 -1.029 0.081", "N 0.603 -2.638 -0.448", "O -0.089 0.200 -0.765", "N -1.909 -1.691 0.355", "Si -2.764 -0.767 1.581", "F 0.305 -0.842 1.703", "N 2.534 2.013 1.108", "O 1.556 1.428 -2.472", "O -2.326 0.207 -2.169", "O -0.479 2.614 0.306", "H 2.829 -1.288 0.712", "H 2.443 0.336 0.502", "H -0.176 -3.223 -0.731", "H 1.485 -2.975 -0.826", "H 2.711 -0.673 -0.809", "H -2.269 -1.529 -0.590", "H -2.400 0.661 1.457", "H -2.371 -1.295 2.906", "H -4.240 -0.884 1.439", "H -1.951 -2.699 0.529", "H 1.593 2.402 0.983", "H 3.179 2.615 0.591", "H 2.771 2.110 2.098", "H 0.929 0.956 -1.854", "H 1.163 1.321 -3.350", "H -2.881 0.892 -1.769", "H -1.478 0.220 -1.634", "H -1.143 2.510 1.003", "H -0.355 1.694 -0.061"], "the products' complex": ["N 1.065 -0.118 -0.440", "Si 0.346 -1.665 0.555", "N 1.641 -1.481 1.720", "O -1.088 -0.880 0.825", "N -0.670 0.559 -2.851", "Si -2.124 -0.382 -2.989", "F -0.232 -3.068 1.365", "N -1.607 1.763 0.327", "O 1.489 2.321 1.355", "O 0.830 0.595 3.399", "O 0.555 -2.514 -0.886", "H -1.209 0.089 0.599", "H 0.456 0.121 -1.247", "H 2.518 -1.061 1.417", "H 1.846 -2.298 2.293", "H 1.989 -0.323 -0.830", "H 0.027 0.423 -3.585", "H -2.957 -0.130 -1.791", "H -2.953 -0.073 -4.190", "H -1.741 -1.812 -3.060", "H -0.792 1.563 -2.707", "H -1.570 2.313 1.188", "H -2.557 1.851 -0.039", "H 1.428 0.620 4.161", "H 1.282 1.775 2.153", "H 2.439 2.500 1.419", "H 1.115 -0.207 2.869", "H 1.171 0.734 0.131", "H -0.991 2.227 -0.343", "H 0.295 -3.443 -0.817"], "saddle 6": ["N -0.302 0.139 -2.444", "Si 0.304 0.803 -0.991", "N -1.027 0.798 0.243", "O 0.469 2.432 -1.177", "N 1.741 0.203 -0.312", "Si 3.127 1.045 0.299", "F -0.282 -1.751 -0.346", "N 0.050 0.921 2.796", "O -3.197 -0.164 -2.295", "O -2.693 -2.507 -0.828", "O 0.478 -2.158 2.110", "H -0.051 0.622 -3.307", "H -0.199 -0.869 -2.557", "H -1.763 1.486 0.052", "H -0.649 0.960 1.245", "H 1.075 2.777 -1.849", "H 1.725 -0.807 -0.156", "H 4.175 0.036 0.581", "H 2.843 1.796 1.551", "H 3.631 2.024 -0.697", "H -1.453 -0.137 0.254", "H 0.885 1.498 2.916", "H -0.562 1.108 3.594", "H 0.343 -0.060 2.856", "H -2.246 0.062 -2.412", "H -3.152 -0.990 -1.762", "H -1.747 -2.251 -0.613", "H -3.135 -2.592 0.029", "H 0.200 -2.014 1.163", "H 1.411 -2.410 2.058"]}, "run_times": ["search by a learned potential (OrbMol-v2) plus a model of solvation (30 atoms): 794 s on 32 vCPUs (AMD EPYC).", "convergence of saddles, with the descents to their ends, by B3LYP-D4 in C-PCM water, in PySCF, 12 runs (30 atoms): 253 to 1,066 s each on 8 vCPUs (AMD EPYC, Intel Xeon).", "relaxation of the lowest candidates by B3LYP-D4 in C-PCM water, in PySCF, 7 runs (30 atoms): 49 to 688 s each on 8 vCPUs (AMD EPYC, Intel Xeon).", "vibrations by B3LYP-D4 in C-PCM water, in PySCF, 12 runs (30 atoms): 462 to 707 s each on 32 vCPUs (AMD EPYC, Intel Xeon).", "search by a learned potential (OrbMol-v2) plus a model of solvation, 2 runs (15 atoms): 139 to 397 s each on 16 vCPUs (AMD EPYC).", "relaxation of the lowest candidates by B3LYP-D4 in C-PCM water, in PySCF, 5 runs (2 to 15 atoms): 12 to 186 s each on 4 vCPUs (AMD EPYC).", "vibrations by B3LYP-D4 in C-PCM water, in PySCF (15 atoms): 123 s on 16 vCPUs (AMD EPYC).", "vibrations by B3LYP-D4 in C-PCM water, in PySCF, 4 runs (2 to 15 atoms): 7 to 250 s each on 4 vCPUs (AMD EPYC).", "search by a learned potential (OrbMol-v2) plus a model of solvation, 3 runs (2 to 10 atoms): 11 to 41 s each on 4 vCPUs (AMD EPYC).", "def2-TZVPD single points in PySCF, in four functionals in SMD water, and in ωB97M-V also in C-PCM and a vacuum, 17 runs (2 to 30 atoms): 11 to 2,052 s each on 4 vCPUs (AMD EPYC, Intel Xeon)."]}